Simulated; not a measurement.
{"formula": "Ca2MgNi9", "space_group": "R-3m", "property": "orbital make-up of the electronic states", "method": {"name": "r²SCAN, with Löwdin's projections of the states", "program": "our DFT code", "known_error": "In our tests on 61 crystals, our DFT code and VASP agreed within 0.05 eV on a centre and 1 point on a share nine times in ten, but another choice of orbitals often changes a share by 10 to 60% of itself, and typically moves a centre by 0.1 eV, or by 0.3 for an early metal's d and 0.7 for a metal's p."}, "notes": ["Our DFT code projects the states on free atoms' orbitals, made orthogonal by Löwdin's method, and our own script averages over energy, so counts and shares are approximate.", "A shell's centre is the mean energy of the middle 80% of its filled states, over all its element's atoms, and its marks are the means around their 10% and 90% points. Its count includes its share of the bonds, so a formally empty shell has one too.", "Energies are from the Fermi level, and states are counted down to −12 eV. A shell may have gaps between its marks, so its centre is a mean and needn't be a level. Weight in a distant band can pull a mark far out, and the centre too.", "Densities of states are of both spins, and are converged to about 5%, except beside narrow peaks and in dips. Those at the Fermi level are averaged over about 0.1 eV, so beside a steep edge they take in its tail.", "The rest of the states lies in shells that aren't named, such as most elements' outer s, or in no orbital, as between the atoms. Most metals' empty p shells aren't projected on, so their neighbours' counts and shares take in part of that weight.", "The empty d shell of Ca is projected on for the shares, and not for the counts.", "The d shell of Ca is wide enough to take in part of the neighbours' states, so its weight at the Fermi level can be too high.", "The remaining notes are on the crystal's structure and ground state.", "r²SCAN can give a metal moments that are too large, or that the real one lacks, and can choose the wrong order."], "caution": "The crystal's structure or ground state is in some doubt; see the notes after the results.", "structure": {"cell": {"a": 4.857, "c": 24.135}, "sites": [["Ca", "6c", 0, 0, 0.1385], ["Mg", "3a", 0, 0, 0], ["Ni", "3b", 0, 0, 0.5], ["Ni", "6c", 0, 0, 0.3325], ["Ni", "18h", 0.1658, 0.8342, 0.4129]], "relaxed_in": "r²SCAN", "starting_structure": "a calculated one from the Open Quantum Materials Database"}, "values": {"filled_shells": {"Ni 3d": {"electrons_per_atom": 8.9, "centre_eV": -1.86, "lower_mark_eV": -3.4, "upper_mark_eV": -0.6}}, "states_at_the_fermi_level_per_eV_per_atom": 0.71, "mean_states_per_eV_per_atom_in_ranges_from_the_fermi_level": {"−1.5 to 0 eV": 1.95, "−0.3 to 0 eV": 0.89, "0 to 0.3 eV": 0.61, "0 to 1.5 eV": 0.52}, "shares_at_the_fermi_level_percent": {"Ni 3d": 81, "Ca 3d": 4, "the rest": 15}, "states_at_the_fermi_level_per_eV_per_atom_of_its_element": {"Ca 3d": 0.18, "Ni 3d": 0.76}}, "ground_state": {"method": "r²SCAN", "program": "our DFT code", "energy_above_hull_meV_per_atom": 56, "magnetic_order": "ferromagnetic", "kind_of_order_is_decided_in_this_method": false}, "notes_on_the_results": {"notes": ["Within 1.5 eV of the Fermi level the density of states, per eV and atom and averaged over about 0.1 eV, is highest (2.93) at −1.15 eV. Within 1.5 eV of the Fermi level it is lowest (0.38) at +0.85 eV.", "The remaining notes are on the crystal's structure and ground state.", "The magnetic order is undecided, since the lowest states are too close to rank with confidence."]}, "run_times": {"this_property": ["Our DFT code, r²SCAN single point with density of states, 2 runs (12 atoms, 9×9×9 k-mesh, 16×16×16 k-mesh for the density of states, spin-polarised): 1.9 to 2.3 min each on 16 vCPUs (Intel Xeon).", "Of these, the runs added for the analysis of the shells (methods run: r²SCAN) used 37 vCPU-minutes.", "Of these, the runs added for the analysis of the Fermi level (methods run: r²SCAN) used 31 vCPU-minutes.", "A calculation may also rest on runs that weren't added for it."]}}